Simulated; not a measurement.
{"formula": "FeRhPdPt", "space_group": "I-4m2", "property": "relaxed structure and formation energy", "method": {"name": "r²SCAN", "program": "dft", "known_error": "On magnetic metals in our tests, it missed measured formation enthalpies by 0.08 eV per atom and volumes by 2% on average. Its competing phases and elements may have used any of our builds. Put on one zero, their energies agreed within 0.13 meV per atom in nine of ten, but about one magnetic run in fifty ended in another state."}, "notes": ["A learned potential took the relaxation's first steps, and DFT finished it. No distortion of lower symmetry was looked for, except any that an order of spins or orbitals brings, so the crystal may be unstable against one.", "The values with spin–orbit coupling rest on a further run, with no atom moved and the spins started along c. All the others leave it out.", "The hull is built from a list of measured and predicted phases of these elements, in the same method. Most of those were relaxed by a learned potential and then loosely by DFT, which in a few left the potential's cell as it was.", "In our tests the cohesive energies of 22 transition metals missed by 0.4 eV per atom on average, and a compound carries its elements' errors in proportion.", "The states at the Fermi level are averaged over about 0.1 eV.", "Our list of phases has no other structure of this formula, so none was compared.", "r²SCAN puts the magnetic metals Cr, Fe and Co too low in energy beside many of their compounds, so one that has been made can seem unstable, most of all where that element is among its competing phases. In our tests, the formation energies of CoSb, Co₂P, Zr₂Co, HfCo₂, FeGe, FeSi and Cr₃Si lay about 0.1 to 0.2 eV per atom above measured ones, but those of Pt's alloys with Cr or Fe (CrPt₃, FePt, FePt₃ and Fe₃Pt) lay about as far below.", "The magnetic orders were compared without spin–orbit coupling, which is strong on Rh, and can change which is lowest.", "r²SCAN can give a metal moments that are too large, or that the real one lacks, and can choose the wrong order."], "values": {"formation_energy_eV_per_atom": -0.163, "energy_above_hull_meV_per_atom": 54, "cohesive_energy_eV_per_atom": 5.13, "band_gap_eV": 0.0, "states_at_fermi_level_per_eV_per_atom": 0.53, "unenhanced_sommerfeld_coefficient_mJ_per_K2_per_mol_of_atoms": 1.25, "density_g_per_cm3": 13.4, "volume_Å3_per_atom": 14.26, "magnetic_order": "ferromagnetic", "kind_of_order_is_decided_in_this_method": true, "net_moment_μB_per_formula_unit": 5.19, "formation_energy_with_spin_orbit_eV_per_atom": -0.159, "band_gap_with_spin_orbit_eV": 0.0, "states_at_fermi_level_with_spin_orbit_per_eV_per_atom": 0.53, "dimensions_of_bonding": 3, "is_polar": false, "nearest_neighbours_Å": {"Fe–Rh": 2.71, "Pd–Pt": 2.71}, "neighbours": {"Fe": "4 Rh at 2.71 Å, 4 Pd at 2.73 Å and 4 Pt at 2.73 Å [cuboctahedron]", "Rh": "4 Fe at 2.71 Å, 4 Pd at 2.73 Å and 4 Pt at 2.73 Å [cuboctahedron]", "Pd": "4 Pt at 2.71 Å, 4 Fe at 2.73 Å and 4 Rh at 2.73 Å [cuboctahedron]", "Pt": "4 Pd at 2.71 Å, 4 Fe at 2.73 Å and 4 Rh at 2.73 Å [cuboctahedron]"}, "shortest_distances_of_other_pairs_Å": {"Fe–Fe": 3.83, "Rh–Rh": 3.83, "Pd–Pd": 3.83, "Pt–Pt": 3.83}, "lowest_mixture_of_other_formulas": [{"formula": "Fe2Rh3Pt3", "space_group": "Pmmm", "share_of_atoms": 0.571, "formation_energy_eV_per_atom": -0.242, "structure_is_from": "Alexandria"}, {"formula": "Fe2Pd7", "space_group": "Fmmm", "share_of_atoms": 0.321, "formation_energy_eV_per_atom": -0.157, "structure_is_by_analogy": true}, {"formula": "FeRhPt2", "space_group": "P4/mmm", "share_of_atoms": 0.071, "formation_energy_eV_per_atom": -0.27, "structure_is_from": "OQMD"}, {"formula": "FeRh", "space_group": "Pm-3m", "share_of_atoms": 0.036, "formation_energy_eV_per_atom": -0.235, "structure_is_from": "the Materials Project"}], "energy_above_that_mixture_meV_per_atom": 54}, "structure": {"cell": {"a": 3.832, "c": 7.768}, "sites": [["Fe", "2a", 0, 0, 0], ["Rh", "2b", 0, 0, 0.5], ["Pd", "2c", 0, 0.5, 0.25], ["Pt", "2d", 0, 0.5, 0.75]], "relaxed_in": "r²SCAN", "before_relaxation": {"source": "a calculated one from the Alexandria database", "space_group": "I-4m2", "cell": {"a": 3.857, "c": 7.824}, "sites": [["Fe", "2a", 0, 0, 0], ["Rh", "2b", 0, 0, 0.5], ["Pd", "2c", 0, 0.5, 0.25], ["Pt", "2d", 0, 0.5, 0.75]]}}, "notes_on_the_results": {"notes": ["The formation energy is relative to ferromagnetic bcc Fe, fcc Rh, fcc Pd (ferromagnetic in r²SCAN, unlike the real metal; the moments lower that metal by about 10 meV per Pd atom) and fcc Pt."]}, "run_times": {"relaxation_and_ground_state": ["The learned potential PET-OMat, first guess at the structure, which DFT may not use (4 atoms): 7 s on 4 vCPUs (Intel Xeon).", "r²SCAN single point, 10 runs: from 8 s (4 atoms, 147 k-points, spin-polarised) to 67 s (8 atoms, 810 k-points, spin-polarised) on 4 vCPUs (Intel Xeon), summing to 5.1 min.", "r²SCAN single point, 2 runs (spin-polarised): 19 s (16 atoms, 392 k-points) and 29 s (8 atoms, 500 k-points, light settings) on 16 vCPUs.", "r²SCAN relaxation (4 atoms, 800 k-points, spin-polarised, 5 steps): 32 s on 4 vCPUs (Intel Xeon).", "r²SCAN relaxation, 4 runs (spin-polarised): from 12 s (8 atoms, 384 k-points, 6 steps) to 51 s (16 atoms, 196 k-points, 5 steps) on 16 vCPUs, summing to 2.2 min.", "r²SCAN single point with band energies (4 atoms, 3,456 k-points, bands at 301 k-points, spin-polarised): 9 s on 16 vCPUs (AMD EPYC).", "r²SCAN single point with density of states (4 atoms, 15×15×15 k-mesh, spin-polarised): 10 s on 16 vCPUs (AMD EPYC).", "r²SCAN+SOC single point with density of states (4 atoms, 15×15×15 k-mesh): 22 s on 16 vCPUs (AMD EPYC).", "Together these used 82 vCPU-minutes."]}}